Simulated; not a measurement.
{"formula": "C4H8N2O2", "space_group": "Pbca", "property": "orbital make-up of the electronic states", "method": {"name": "r²SCAN+rVV10, with Löwdin's projections of the states", "program": "our DFT code", "known_error": "In our tests on 61 crystals, our DFT code and VASP agreed within 0.05 eV on a centre and 1 point on a share nine times in ten, but another choice of orbitals often changes a share by 10 to 60% of itself, and typically moves a centre by 0.1 eV, or by 0.3 for an early metal's d and 0.7 for a metal's p."}, "notes": ["Our DFT code projects the states on free atoms' orbitals, made orthogonal by Löwdin's method, and our own script averages over energy, so counts and shares are approximate.", "A shell's centre is the mean energy of the middle 80% of its filled states, over all its element's atoms, and its marks are the means around their 10% and 90% points. Its count includes its share of the bonds, so a formally empty shell has one too.", "Energies are from the valence-band top, and states are counted down to −12 eV. A shell may have gaps between its marks, so its centre is a mean and needn't be a level. Weight in a distant band can pull a mark far out, and the centre too.", "The shares of the highest filled and the lowest empty state are means over any states that are degenerate with them. Those within 0.3 eV can differ, since a flatter band nearby can outweigh that state.", "The rest of the states lies in shells that aren't named, such as most elements' outer s, or in no orbital, as between the atoms.", "The remaining notes are on the crystal's structure and ground state.", "In a crystal of molecules, the gap in r²SCAN+rVV10 was typically 35 to 45% narrower than by G₀W₀ in our tests."], "caution": "Some of these results are doubtful; see the notes after them.", "values": {"filled_shells": {"C 2p": {"electrons_per_atom": 2.6, "centre_eV": -5.54, "lower_mark_eV": -9.0, "upper_mark_eV": -2.8}, "H 1s": {"electrons_per_atom": 0.7, "centre_eV": -5.98, "lower_mark_eV": -10.0, "upper_mark_eV": -2.0}, "O 2p": {"electrons_per_atom": 4.7, "centre_eV": -3.0, "lower_mark_eV": -6.7, "upper_mark_eV": -0.5}, "N 2p": {"electrons_per_atom": 3.8, "centre_eV": -5.34, "lower_mark_eV": -10.5, "upper_mark_eV": -0.6}}, "shares_within_0.3_eV_of_the_valence_band_top_percent": {"N 2p": 51, "O 2p": 30, "C 2p": 15, "H 1s": 3, "the rest": 2}, "shares_within_0.3_eV_of_the_conduction_band_bottom_percent": {"C 2p": 55, "O 2p": 20, "N 2p": 15, "H 1s": 2, "the rest": 8}, "shares_of_the_highest_filled_state_percent": {"N 2p": 52, "O 2p": 28, "C 2p": 16, "H 1s": 3, "the rest": 2}, "shares_of_the_lowest_empty_state_percent": {"C 2p": 53, "O 2p": 24, "N 2p": 15, "the rest": 7}}, "structure": {"cell": {"a": 6.482, "b": 9.266, "c": 8.658}, "sites": [["C", "8c", 0.0074, 0.1931, 0.2385], ["C", "8c", 0.101, 0.018, 0.0417], ["H", "8c", 0.0245, 0.7072, 0.1375], ["H", "8c", 0.0482, 0.5228, 0.7786], ["H", "8c", 0.1799, 0.1063, 0.9826], ["H", "8c", 0.203, 0.5758, 0.5421], ["O", "8c", 0.0039, 0.7054, 0.8548], ["N", "8c", 0.0622, 0.0595, 0.2003]], "relaxed_in": "r²SCAN+rVV10", "starting_structure": "a measured one from the Crystallography Open Database"}, "ground_state": {"method": "r²SCAN+rVV10", "program": "our DFT code", "energy_above_hull_meV_per_atom": 139, "magnetic_order": "none"}, "notes_on_the_results": {"notes": ["What a shell has below the lowest energy that is counted, as in the 2s bands of N, O and F, is left out, so its count can be short. That limit may run through a band here, so the marks and centres of N 2p may depend on it.", "The remaining notes are on the crystal's structure and ground state.", "Another structure of this formula, a measured one (COD 2011375) in space group Pnma, made of separate C₄H₈O₂N₂ molecules whose atoms are bonded differently, lies 57 meV per atom below the crystal."]}, "run_times": {"this_property": ["Our DFT code, r²SCAN+rVV10 single point with density of states (64 atoms, 36 k-points, 378-point k-mesh for the density of states): 38 s on 16 vCPUs (AMD EPYC)."]}}